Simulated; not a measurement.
{"compound": "Ni(tmeda)(acac)2", "formula": "C16H30N2NiO4", "g_per_mol": 373.1, "ligands_with_charges_guessed_from_their_bond_lengths": {"tmeda": "CN(C)CCN(C)C, bound by 2 N", "acac": "CC(=O)C=C(C)[O-], bound by 2 O"}, "crystal": "The start is a measured structure (at 293 K, Trimmel et al., 2002, doi:10.1039/b110612k; COD 7050790). As it's used here, it's in Pc and is made of molecules, with 2 C16H30N2NiO4 in a primitive cell.", "method": "Plane-wave PAW DFT in VASP 6.6.1, at 520 eV, without spin–orbit coupling. rev-vdW-DF2 relaxed the crystal, with its cell and in its starting symmetry unless a mode at Γ proved clearly unstable, and the free molecule. r²SCAN-D4, r²SCAN+rVV10 and, in all but the dearest crystals, PBE0-D4 are single points on those structures. The compound is taken to stay this crystal and to evaporate whole: melting, other crystal forms, the loss of a ligand and decomposition weren't calculated, so a value doesn't show that it can be sublimed. Each molecule is in a cube that keeps it over 9 Å from its images, with a dipole correction. The crystal's k-mesh is 2×2×2 for its energies, in a primitive cell of 8.3×9.9×11.2 Å, and repeats over at least 10.5 Å for its relaxation. PBE0's exact exchange is cut off at 7 Å in both phases. No larger or smaller molecule was tried in the vapour. Every method shares rev-vdW-DF2's harmonic vibrations. The crystal has no thermal expansion or disorder, which overstates the entropy of sublimation and the pressure. The gas is ideal, with one conformer and any mirror image. Above its melting point the real pressure is the liquid's, which is lower. The vibrations come from finite differences, of 0.007 Å in the gas and 0.007 Å in the crystal, in a cell of 212 atoms at one k-point, with Phonopy and no dipole–dipole correction. Imaginary modes count as real, and none as under 8 cm⁻¹. By our own approximation, each group that can turn has a weak further spring, so that its entropy tends to a free rotor's and doesn't grow without limit.", "known_errors": ["In a check against measurements, rev-vdW-DF2 met our marks for enthalpies and temperatures, but missed our mark for changes between like compounds. They're mostly halides, carbonyls, cyclopentadienyls and β-diketonates, with no amide or alkoxide. Some vibrations, single points and gases' shapes were redone after its first scores.", "On 69 measured crystals the enthalpy's mean error was 13% in rev-vdW-DF2, 13% in r²SCAN-D4, 19% in r²SCAN+rVV10 and 11% in PBE0-D4, with biases of +8%, +3%, +17% and +3%. Part of that is the measurements', as two of one compound differ by 13% on average, in the 39 that have several. In rev-vdW-DF2 the change between 92 like pairs was off by 14 kJ/mol (81% of its mean size), with the right sign in 40 of the 53 changes of 10 kJ/mol or more.", "On 29, the kelvins at which a measured pressure is reached were off by 8%, 12%, 8% and 12%, in that order of methods, and the pressures by a mean 1.0, 1.6, 1.0 and 1.7 powers of ten. For the 16 metal-organics, hypothetical packings included, log10 of the calculated pressure over the measured one averaged +1.2, +1.9, +0.1 and +2.4, and 9 M(acac)3's entropies of sublimation were 12 to 20% too high, which r²SCAN+rVV10's high enthalpies offset.", "Hypothetical packings were off by 24% in 25 enthalpies and 15% in 6 temperatures, in rev-vdW-DF2. The worst temperature, ZrBr4's, was off by -44%.", "A second DFT program, our DFT code, repeated 44 early crystals' static energies on the same structures. It differed by a mean 1.5% in r²SCAN+rVV10, but was always lower in rev-vdW-DF2: by 4 to 7% for compounds with carbon, and by up to 18% for halides.", "In small crystals, 680 eV (six tested) or finer grids (five) moved the static energies by 0.6% at most. Another 3 Å on the least vacuum and the mesh's least repeat (eleven) moved them by up to 0.3%, or 2% in SbI3. A larger cell for the vibrations moved six crystals' entropies by up to 1.6%, and their lowest optical modes by up to 7%, but in 39 whose first cell had forces of over 0.04 eV/Å it moved the entropy by up to 6%, and in 17 of those a low mode by 10 to 58%. ", "For a random 30 early molecules of over 35 atoms, a longer search of the gas's shapes, from another seed, gained at most 0.6 kJ/mol (0.3% of the static energy). "], "spin": {"net_unpaired_electrons": "2", "about": "The lowest that was found in r²SCAN, for the molecule in its starting shape. It's held in both phases, with the crystal's molecules parallel.", "others_in_kJ_per_mol_above_it": {"0": 176}}, "sublimation": [{"change": "Ni(tmeda)(acac)2, crystal → Ni(tmeda)(acac)2, gas", "static_energy_kJ_per_mol": {"rev-vdW-DF2": 121.3, "r²SCAN-D4": 112.1, "r²SCAN+rVV10": 129.1, "PBE0-D4": 104.8, "range": "24.3 kJ/mol, 21% of their mean size"}, "enthalpy_at_298_K_kJ_per_mol": {"rev-vdW-DF2": 115.5, "r²SCAN-D4": 106.3, "r²SCAN+rVV10": 123.3, "PBE0-D4": 98.9, "range": "24.4 kJ/mol, 22% of their mean size"}, "entropy_at_298_K_and_1_bar_J_per_mol_K": 256, "zero_point_change_kJ_per_mol": -5.7}], "vapour_pressure_over_the_crystal": {"°C": [25, 50, 100, 150], "log10_Pa": {"r²SCAN-D4": [1.2, 3.5, 5.2], "r²SCAN+rVV10": [-3.2, -1.6, 1.1, 3.1], "PBE0-D4": [1.0, 2.4, 4.5, 6.1]}, "K_at_which_it_is_133_Pa_(1_Torr)": {"rev-vdW-DF2": 372, "r²SCAN-D4": 342, "r²SCAN+rVV10": 398, "PBE0-D4": 318, "range": "80 K, 22% of their mean size"}}, "parts_of_the_first_static_energy_kJ_per_mol": {"parting_the_rigid_molecules_in_rev-vdW-DF2": 129.1, "their_relaxing_in_the_gas_in_rev-vdW-DF2": -7.7, "the_D4_term_of_r²SCAN-D4": 77.3, "the_D4_term_of_PBE0-D4": 121.6}, "in_rev-vdW-DF2": {"mean_bonds_Å": {"measured": {"Ni–O": 2.031, "Ni–N": 2.183}, "relaxed_crystal": {"Ni–O": 2.032, "Ni–N": 2.181}, "gas": {"Ni–O": 2.016, "Ni–N": 2.18}}, "crystal": {"density_g_per_cm3": 1.352, "short_contacts_between_molecules_Å": {"C···H": 2.68, "H···H": 2.12, "C···C": 3.48}, "lowest_optical_modes_at_Γ_cm-1": "32 32 38 45 45 54 56 63 72 78 80 87", "space_group": "Pc", "hall_symbol": "P -2yc", "cell_Å_and_degrees": [8.266, 9.89, 13.836, 90.0, 125.854, 90.0], "fractional_sites": "Ni 0.5842 0.6854 0.8534; O 0.6155 0.8624 0.7911; O 0.8344 0.7270 0.0198; O 0.5588 0.5064 0.9148; O 0.7412 0.5997 0.7991; N 0.3044 0.6649 0.6778; N 0.3975 0.7784 0.8999; C 0.9483 0.9093 0.9598; C 0.7329 0.3735 0.8583; C 0.7811 0.9255 0.8409; C 0.9635 0.8165 0.0424; C 0.6315 0.3941 0.9106; C 0.7833 0.4741 0.8076; C 0.7921 0.0254 0.7621; C 0.1459 0.8254 0.1707; C 0.6045 0.2743 0.9681; C 0.9028 0.4319 0.7617; C 0.2181 0.5285 0.6579; C 0.3257 0.6949 0.5815; C 0.4485 0.9228 0.9251; C 0.4249 0.7146 0.0048; C 0.1773 0.7691 0.6794; C 0.1893 0.7607 0.7931; H 0.0765 0.9751 0.9914; H 0.7825 0.2707 0.8602; H 0.7855 0.9691 0.6910; H 0.9294 0.0863 0.8114; H 0.6612 0.0928 0.7179; H 0.1837 0.7253 0.2127; H 0.1117 0.8917 0.2208; H 0.2760 0.8682 0.1784; H 0.4446 0.2601 0.9279; H 0.6647 0.1803 0.9582; H 0.6788 0.2947 0.0639; H 0.8419 0.4783 0.6744; H 0.9062 0.3218 0.7527; H 0.0582 0.4671 0.8253; H 0.2066 0.5014 0.7305; H 0.3188 0.4556 0.6581; H 0.0686 0.5222 0.5717; H 0.3981 0.7937 0.5980; H 0.1778 0.6946 0.4938; H 0.4210 0.6174 0.5815; H 0.6077 0.9325 0.9985; H 0.3587 0.9726 0.9510; H 0.4223 0.9733 0.8466; H 0.5814 0.7265 0.0816; H 0.3256 0.7619 0.0246; H 0.3927 0.6061 0.9881; H 0.2317 0.8681 0.6732; H 0.0202 0.7584 0.6005; H 0.1364 0.6616 0.7999; H 0.0897 0.8369 0.7918"}, "gas": {"Ni(tmeda)(acac)2": {"search": "The learned potential OrbMol-v2 relaxed 16 shaken starts, with any groups turned, and no other isomer tried. DFT relaxed the shape that it has in the crystal's start, and the potential's lowest. They ended within 0.3 kJ/mol.", "ligand_atoms_at_bonding_distance": "Ni has 2 N and 4 O", "dipole_D_in_r²SCAN": 2.54, "symmetry_within_0.3_Å": {"symmetry_number": 2, "is_chiral": true}, "lowest_modes_cm-1": "27 38 42 45 54 72 74 76 89 89 117 144", "structure_Å": "Ni 0.149 0.046 -0.183; O 1.447 0.908 1.099; O -1.405 1.027 0.643; O -1.164 -0.821 -1.447; O -0.032 -1.470 1.132; N 1.846 -0.914 -1.159; N 0.440 1.619 -1.665; C -0.226 1.706 2.612; C -2.007 -2.395 0.146; C 1.093 1.405 2.224; C -1.379 1.522 1.821; C -2.024 -1.693 -1.073; C -1.032 -2.265 1.157; C 2.224 1.688 3.189; C -2.725 1.934 2.379; C -3.135 -1.969 -2.063; C -1.142 -3.126 2.397; C 1.414 -2.047 -1.994; C 2.826 -1.397 -0.170; C 1.063 2.811 -1.065; C -0.837 2.010 -2.286; C 2.423 0.171 -1.979; C 1.332 0.987 -2.659; H -0.367 2.131 3.607; H -2.811 -3.111 0.319; H 2.980 2.319 2.696; H 2.717 0.737 3.451; H 1.884 2.180 4.109; H -3.211 2.635 1.683; H -2.650 2.399 3.371; H -3.373 1.045 2.444; H -2.701 -2.233 -3.040; H -3.806 -2.773 -1.735; H -3.723 -1.047 -2.208; H -0.206 -3.689 2.538; H -1.985 -3.828 2.354; H -1.259 -2.473 3.277; H 0.685 -1.720 -2.743; H 0.925 -2.794 -1.353; H 2.286 -2.512 -2.497; H 3.133 -0.562 0.471; H 3.709 -1.839 -0.675; H 2.344 -2.156 0.460; H 0.399 3.202 -0.282; H 1.221 3.594 -1.835; H 2.018 2.553 -0.596; H -1.496 2.418 -1.507; H -0.675 2.775 -3.072; H -1.318 1.122 -2.712; H 3.011 0.813 -1.305; H 3.121 -0.236 -2.741; H 0.709 0.334 -3.289; H 1.789 1.750 -3.324"}}}, "run_times": ["r²SCAN single point on a molecule, to choose its spin, in VASP, 2 runs (53 atoms): 107 to 203 s each on 16 vCPUs (AMD EPYC).", "rev-vdW-DF2 relaxation of a crystal and its cell in VASP (106 atoms): 1,742 s on 16 vCPUs (AMD EPYC).", "rev-vdW-DF2 force constants of a crystal by finite differences in VASP, 13 runs (212 atoms): 2,358 to 3,470 s each on 32 vCPUs (AMD EPYC, Intel Xeon).", "phonons and free energies from the force constants, in Phonopy (106 atoms): 3 s on 4 vCPUs (Intel Xeon).", "single points on a crystal, up to r²SCAN+rVV10, in VASP (106 atoms): 573 s on 16 vCPUs (AMD EPYC).", "single points on a crystal, up to PBE0, in VASP (106 atoms): 6,150 s on 32 vCPUs (AMD EPYC).", "rev-vdW-DF2 single point on a molecule in its crystal's shape, in VASP (53 atoms): 210 s on 16 vCPUs (AMD EPYC).", "a search of a molecule's shapes, with the learned potential OrbMol-v2 (53 atoms): 100 s on 8 vCPUs (AMD EPYC).", "rev-vdW-DF2 relaxation of a molecule in VASP, 2 runs (53 atoms): 1,166 to 1,837 s each on 16 vCPUs (AMD EPYC).", "rev-vdW-DF2 force constants of a molecule by finite differences in VASP, 5 runs (53 atoms): 2,313 to 3,288 s each on 16 vCPUs (AMD EPYC, Intel Xeon).", "single points on a molecule, up to r²SCAN+rVV10, in VASP (53 atoms): 823 s on 16 vCPUs (AMD EPYC).", "single points on a molecule, up to PBE0, in VASP (53 atoms): 825 s on 16 vCPUs (Intel Xeon)."]}